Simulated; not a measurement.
{"formula": "Sr3Fe2O6", "space_group": "R-3c", "property": "magnetic ground state among collinear orders", "method": {"name": "r²SCAN+U (U = 2.5 eV on Fe)", "program": "dft", "known_error": "On oxides and halides with a U in our tests, it told rightly whether a magnet has a net moment or is an antiferromagnet in 158 of 184, missed measured ordered moments by 0.3 μB on average, and gave an order to 10 of 11 that really have none. Its competing phases and elements may have used any of our builds. Put on one zero, their energies agreed within 0.13 meV per atom in nine of ten, but about one magnetic run in fifty ended in another state."}, "notes": ["The moments are spins alone, and a site's is that within a sphere whose radius is about 0.4 of its atom's shortest bond.", "A label such as Fe1 counts that element's sites, in the structure's order.", "In our tests on oxides, the gap in r²SCAN with a U missed measured ones by 0.5 eV on average, and was about as often too wide as too narrow."], "caution": "Some of these results are doubtful; see the notes after them.", "values": {"magnetic_order": "antiferromagnetic", "kind_of_order_is_decided_in_this_method": true, "net_moment_μB_per_formula_unit": 0.0, "site_moments_μB": {"Fe1": [3.98, -3.98], "Fe2": [3.95, -3.95], "O": [0.23, -0.23]}, "list_of_orders": [{"order": "the ground state's order (spins opposed in none of the Fe1–Fe2 pairs at 2.71 Å, 2/3 at 5.67 Å and 2/3 of the Fe1–Fe1 pairs at 5.88 Å)", "energy_meV_per_magnetic_atom": -1.0}, {"order": "parallel spins", "energy_meV_per_magnetic_atom": 0}, {"order": "spins opposed in half of the Fe1–Fe2 pairs at 2.71 Å, half at 5.67 Å and 1/3 of the Fe1–Fe1 pairs at 5.88 Å", "energy_meV_per_magnetic_atom": 7.3}, {"order": "spins opposed in all of the Fe1–Fe2 pairs at 2.71 Å, 1/3 at 5.67 Å and 2/3 of the Fe1–Fe1 pairs at 5.88 Å", "energy_meV_per_magnetic_atom": 19.8}]}, "structure": {"cell": {"a": 9.694, "c": 10.841}, "sites": [["Sr", "18e", 0.3672, 0, 0.25], ["Fe", "6a", 0, 0, 0.25], ["Fe", "6b", 0, 0, 0], ["O", "36f", 0.0199, 0.17, 0.3807]], "relaxed_in": "r²SCAN+U (U = 2.5 eV on Fe)", "starting_structure": "a guess, made by putting other elements into another crystal's structure, and relaxing or resizing it with learned potentials"}, "ground_state": {"method": "r²SCAN+U", "program": "dft", "energy_above_hull_meV_per_atom": 61}, "notes_on_the_results": {"notes": ["By their coarse meshes of k-points, the list's energies can be several meV off.", "The crystal lies 61 meV per atom above another structure of this formula, one from the Materials Project in space group I4/mmm.", "Spins are parallel out to 5.42 Å, and opposed in 2/3 of the Fe1–Fe2 pairs at 5.67 Å and in 2/3 of the Fe1–Fe1 pairs at 5.88 Å. The spins form alternating (110) layers, 4.8 Å apart.", "This is the lowest state found from ten collinear starts. The list's distances and energies, per Fe, are from rougher runs with fewer k-points, on the structure relaxed from parallel spins. With the full k-points, and relaxed only where that promised a gain, this state lies 1.0 meV per Fe below parallel spins. Relaxing this order promised next to no gain, so its structure is the one to which the parallel start relaxed. The list leaves out further states, from +7.9 up."]}}